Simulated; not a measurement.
{"formula": "Ce3PuO4Cl4", "space_group": "P4mm", "property": "effective masses", "method": {"name": "r²SCAN+U without spin–orbit coupling or phonons, as the bare bands' conductivity masses, averaged over each edge's carriers at 300 K", "program": "The DFT code and BoltzTraP2 26.3.1"}, "notes": ["A carrier's mass is the harmonic mean over directions.", "The distance to the next band is the least at one k-point, among the states within 0.1 eV of the edge.", "The masses are averaged over magnetic domains.", "A density-of-states mass is that of one band with both spins which would hold as many carriers.", "The moments are held in their order, which a real crystal may have lost at 300 K. Another order, even of nearly the same energy, can halve or double a heavy mass.", "Values are capped at 50 mₑ. A heavier mass is only rough, and the interpolation's noise can make it far too light.", "These masses can depend strongly on the U, and with the same U two codes differed by a quarter in one of our tests. Real carriers in such a crystal may hop as small polarons, which are left out.", "In reality an actinide's 5f bands are much changed by spin–orbit coupling and by correlation, which are left out, so the figures for any edge that is made of them are only a rough guide.", "The remaining notes are on the crystal's structure and ground state.", "A partly filled 5f shell has several states in r²SCAN, and a calculation can end in one that is up to 0.1 eV per atom above the lowest, with another gap and another ranking of the magnetic orders.", "r²SCAN puts the filled 5f levels of plutonium too high and the empty ones too low, so the real gap may be much wider than r²SCAN's, as it was by 1.5 to 2 eV in our tests of three dioxides.", "r²SCAN+U can choose the wrong magnetic order, or give one to a crystal that really has none."], "caution": "Some of these results are doubtful; see the notes after them.", "structure": {"cell": {"a": 4.061, "c": 13.776}, "sites": [["Ce", "1a", 0, 0, 0], ["Ce", "1a", 0, 0, 0.4969], ["Ce", "1b", 0.5, 0.5, 0.672], ["Pu", "1b", 0.5, 0.5, 0.1737], ["O", "2c", 0.5, 0, 0.0873], ["O", "2c", 0.5, 0, 0.5843], ["Cl", "1a", 0, 0, 0.2685], ["Cl", "1a", 0, 0, 0.7693], ["Cl", "1b", 0.5, 0.5, 0.3987], ["Cl", "1b", 0.5, 0.5, 0.9023]], "relaxed_in": "r²SCAN+U (U = 1 eV on Ce)", "starting_structure": "a calculated one, made by putting other elements into a structure from the Materials Project or the Crystallography Open Database and relaxing it with the learned potential PET-OMat"}, "values": {"electron_mass_mₑ": 5.3, "electron_masses_by_direction_mₑ": {"in the ab plane": 3.5, "along c": "over 50"}, "electron_density_of_states_mass_mₑ": 3.0, "effective_density_of_conduction_states_at_300_K_per_cm3": 1.3e+20, "conduction_bottom_at": "Γ", "distance_to_the_next_conduction_band_of_its_spin_eV": 0.1, "distance_to_the_conduction_bottom_of_the_other_spin_eV": 1.1, "hole_mass_mₑ": 25, "hole_masses_by_direction_mₑ": {"in the ab plane": 17, "along c": "over 50"}, "hole_density_of_states_mass_mₑ": 12, "effective_density_of_valence_states_at_300_K_per_cm3": 1e+21, "valence_top_at": "X", "distance_to_the_next_valence_band_of_its_spin_eV": 0.14, "distance_to_the_valence_top_of_the_other_spin_eV": "over 3"}, "ground_state": {"method": "r²SCAN+U", "program": "dft", "energy_above_hull_meV_per_atom": 1, "magnetic_order": "ferromagnetic", "kind_of_order_is_decided_in_this_method": false}, "notes_on_the_results": {"notes": ["Electrons, whose edge lies at Γ: 3.55 mₑ in the ab plane and 23000 along c, with a harmonic mean of 5.32. Their density-of-states mass, that of one band with both spins which would hold as many carriers as all their valleys do, is 3.03 mₑ. At the edge's own wavevector, the next band of its spin lies 0.19 eV higher. Among the states within 0.1 eV of the edge, that vertical distance falls to about 0.10 eV. The other spin's edge lies about 1.10 eV higher.", "Holes, whose edge lies at X: 16.8 mₑ in the ab plane and 6000 along c, with a harmonic mean of 25.1. Their density-of-states mass, that of one band with both spins which would hold as many carriers as all their valleys do, is 11.7 mₑ. At the edge's own wavevector, the next band of its spin lies 0.31 eV lower. Among the states within 0.1 eV of the edge, that vertical distance falls to about 0.14 eV. The other spin's edge lies about 3.06 eV lower.", "HSE06 puts the valence top at Γ, so the holes' masses may differ from these.", "The gap of these bands, 0.42 eV, is well under HSE06's, 2.59, so their edges may be other states than the real ones, or have other shapes.", "The conduction band may be cerium's 4f, which r²SCAN misplaces.", "The interpolation failed our checks on a uniform k-mesh of 240 points, so these masses are from one of 600, with any finer points near the band edges.", "The remaining notes are on the crystal's structure and ground state.", "The ground state's moments on plutonium are the spins alone, without the orbital moments that spin–orbit coupling brings. The real moments on plutonium, and their order, may be quite different, or they may vanish.", "The magnetic order is undecided, since the lowest states are too close to rank with confidence.", "A distortion to a lower symmetry strains the crystal by up to 0.3% and shifts atoms by up to 0.03 Å, which is averaged out in the structure that is given."], "on_the_method": {"known_error": "We have no test on magnets or on bands as narrow as its electrons' and holes', whose masses depend strongly on the functional and the U, and whose real carriers often hop as small polarons."}}, "run_times": {"this_property": ["r²SCAN+U single point with band energies, 8 runs (12 atoms, 168 k-points, spin-polarised): from 2.0 min (bands at 320 k-points) to 8.1 min (bands at 415 k-points) on 16 vCPUs, summing to 42 min.", "BoltzTraP2, band interpolation and Boltzmann transport, 2 runs (12 atoms, 7 bands): 4 s (223 irreducible k-points) and 6 s (546 irreducible k-points) on 4 vCPUs (AMD EPYC).", "Together these used 11 vCPU-hours."]}}